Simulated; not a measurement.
{"subject": "Diffusion of one Ge adatom on Al(111)", "series": ["Adatoms on Al(111), in which the adatom changes", "Ge adatoms on metals' close-packed faces, in which the substrate's metal changes"], "substrate": "The cell has Al₆₄ and one adatom, in 11.28 × 11.28 Å at 60°, and is 22.4 Å high. It was cut from the fcc crystal (a = 3.990 Å in r²SCAN+rVV10), with close-packed rows along x, and its lowest 32 atoms are held. The clean slab was relaxed in each semilocal method, also from one random shake, which found nothing lower by over 0.02 eV. No other reconstruction was tried, whatever the real face does.", "method": {"r²SCAN+rVV10": "Plane-wave PAW in the DFT code, with a cutoff of 450 eV (the middle of a smooth one), 3 × 3 k-points centred on Γ, Gaussian smearing of 0.15 eV extrapolated to zero, and a dipole correction. Sites and saddles were run without spin, unless a test of each found a lower magnetic state. Each site and saddle is converged to 0.03 eV/Å on DFT's own forces, and each saddle's DFT curvature along its path is negative or nearly zero, unless a doubt says otherwise. Forces had an SCF tolerance of 1e-6 eV an atom, which is looser than the default. Each energy had the default, and the program's search for lower electronic states.", "PBEsol": "Converged in the same way at its own lattice constant (+0.6%), with a cutoff of 420 eV. Its points began at r²SCAN+rVV10's, and it had no search of its own for other sites or paths.", "RPBE": "Converged in the same way at its own lattice constant (+1.9%), with a cutoff of 420 eV. Its points began at r²SCAN+rVV10's, and it had no search of its own for other sites or paths.", "search": "The learned potential PET-MAD-S v1.6.0, corrected to this case's 18 r²SCAN+rVV10 points, proposed the structures. From 6 unlike places it found 2 sites and traced 1 path between sites, and 4 exchanges with one surface atom, of which DFT followed the lowest if it came within about 0.6 eV of the hops. Every energy here is DFT's, but which sites a saddle joins, and the stability of each point in other directions, rest on that corrected potential. An exchange that DFT didn't follow can still end far below the adatom's lowest site.", "left_out": "The energies have no zero-point or thermal part, and no spin–orbit coupling. The cell is neutral, and the surface has no defects but those named."}, "known_errors": ["Against 87 measured barriers on flat faces, mostly of metals, r²SCAN+rVV10's median error is 26% (0.08 eV), more often too high than too low, which misses our mark of 20%. Between cases that share an adatom or a substrate and differ by over 0.1 eV, it has the right order in 169 of 186 pairs, with a mean error of 47% of the mean difference. The measurements have errors too, and those of different laboratories sometimes differ severalfold. On the 67 that all three have, the median errors are 25% in r²SCAN+rVV10, 26% in PBEsol and 19% in RPBE.", "Against 26 measured adsorption energies of metal atoms, nearly all on metals, r²SCAN+rVV10's median error is 26% (0.53 eV; always guessing the measured median gives 15%), and it binds too strongly in 21. That misses our mark of 10%.", "A harder search from other starts, begun on another potential, was made for 24 random cases of this sort. It changed none of 31 barriers by over 0.03 eV, and 2 more had a value in only one of the searches. Rearranged structures are only met by chance, and it met one over 0.1 eV below the usual search's lowest in 1 of those cases. In one its lowest site was 1.6 eV (20%) higher.", "In 15 random cases on flat metals, two more layers with a finer k-mesh and more vacuum changed barriers by a mean of 0.01 eV (2% of their mean size) and at most 0.03 eV, and adsorption energies by a mean of 0.04 eV (1% or less of their mean size) and at most 0.14 eV. In 1 case the larger cell gave no barrier. In one more the two cells' lowest sites were unlike structures, 2.8 eV apart.", "In 11 random cases on flat metals, a wider cell changed barriers by a mean of 0.01 eV (3% of their mean size) and at most 0.07 eV, and adsorption energies by a mean of 0.04 eV (1% of their mean size) and at most 0.11 eV. In one more the two cells' lowest sites were unlike structures, 1.1 eV apart."], "meanings": "An adsorption energy is from the clean slab and the free atom, and is negative where the atom binds. A barrier for hopping is the highest saddle on the lowest route that was found from the adatom's lowest site to a copy of it, less that site's energy. A structure counts as rearranged, and not as a site, if an atom of the slab has left its place, or if the adatom lies over 2 Å below where it would touch the slab from above (by covalent radii).", "doubts": ["Some of these results are doubtful; see the notes after them."], "energies_eV": {"barrier for hopping, in the easiest direction": {"r²SCAN+rVV10": 0.052, "PBEsol": 0.037, "RPBE": 0.05}, "adsorption energy": {"r²SCAN+rVV10": -3.816, "PBEsol": -4.019, "RPBE": -3.32}}, "agreement_between_methods": ["The barrier for hopping spans 0.015 eV among these 3 methods, or 32% of their mean size.", "The adsorption energy spans 0.699 eV among these 3 methods, or 19% of their mean size.", "They agree on the sign of each energy that more than one of them gives."], "rates_per_second": {"about": "At 25, 100, 250 and 400 °C, for crossing one copy of that saddle from the site that its barrier counts from, by transition-state theory with no tunnelling or recrossing. The prefactors haven't been checked against measurements, and an error of 0.1 eV in a barrier changes a rate 49-fold at 25 °C and 5.6-fold at 400 °C.", "hopping, in the easiest direction": {"prefactor": "6.2e12, 7.8e12, 1.1e13, 1.4e13 (assumed to be kT/h, so these rates may be tenfold off or more)", "note": "The barrier is under 3 kT from 25 °C in r²SCAN+rVV10, PBEsol and RPBE. The motion is then no longer by separate hops, and the rate is only a scale.", "r²SCAN+rVV10": "8.2e11, 1.5e12, 3.4e12, 5.7e12", "PBEsol": "1.5e12, 2.5e12, 4.8e12, 7.4e12", "RPBE": "8.9e11, 1.6e12, 3.6e12, 5.9e12", "fastest_over_slowest": "1.8, 1.6, 1.4, 1.3"}}, "routes_in_r²SCAN+rVV10": {"barrier for hopping, in the easiest direction": "Routes of this height span the whole plane. On the corrected potential one of them has 2 moves, of 1.6 and 1.6 Å, and advances by (2.8, 0.0) Å."}, "sites_and_saddles_in_r²SCAN+rVV10": {"lowest site": {"place": "an hcp hollow (above an atom of the second layer)", "nearest_neighbours_A": "3 Al at 2.51", "height_over_the_clean_slab's_outermost_atom_A": 1.77, "most_displaced_atom_of_the_slab": "Al, by 0.13 Å", "adatom's_Hirshfeld_moment_muB": 0.0, "change_in_the_work_function_eV": 0.17, "atoms_around_the_adatom_A": "Ge 0.00 0.00 0.00; Al -1.52 0.88 -1.79; Al 0.00 -1.76 -1.79; Al 1.52 0.88 -1.79; Al -2.87 -1.66 -1.79; Al 0.00 3.32 -1.79; Al 2.88 -1.66 -1.79; Al 0.00 0.00 -4.10"}, "saddle of the hop": {"energy_over_the_lowest_site_eV": 0.052, "place": "a bridge", "nearest_neighbours_A": "2 Al at 2.47, 1 Al at 2.83, 1 Al at 2.88", "height_over_the_clean_slab's_outermost_atom_A": 1.74, "most_displaced_atom_of_the_slab": "Al, by 0.26 Å", "adatom's_Hirshfeld_moment_muB": 0.0, "change_in_the_work_function_eV": 0.17, "adatom's_rough_share_of_the_motion_along_the_path": 0.94, "atoms_around_the_adatom_A": "Ge 0.00 0.00 0.00; Al 0.84 -1.41 -1.84; Al -0.80 1.44 -1.84; Al -2.00 -1.16 -1.63; Al 2.05 1.18 -1.65; Al 0.73 0.42 -4.07; Al -0.69 -3.72 -1.77; Al -3.57 1.26 -1.77"}, "other site 1": {"energy_over_the_lowest_site_eV": 0.011, "place": "an fcc hollow (above no atom of the second layer)", "nearest_neighbours_A": "3 Al at 2.52", "height_over_the_clean_slab's_outermost_atom_A": 1.84, "most_displaced_atom_of_the_slab": "Al, by 0.10 Å", "adatom's_Hirshfeld_moment_muB": 0.0, "change_in_the_work_function_eV": 0.22, "atoms_around_the_adatom_A": "Ge 0.00 0.00 0.00; Al 0.00 1.73 -1.83; Al -1.50 -0.86 -1.83; Al 1.50 -0.87 -1.83; Al 2.85 1.64 -1.88; Al -2.85 1.65 -1.88; Al 0.00 -3.29 -1.88"}}, "clean_surface": {"work_function_eV": {"r²SCAN+rVV10": 4.14, "PBEsol": 4.09, "RPBE": 3.94}}, "free_atom": {"moment_muB": {"r²SCAN+rVV10": 2.0, "PBEsol": 2.0, "RPBE": 2.0}}, "notes_on_the_results": {"doubts": ["At the saddle of the hop the curvature along the estimated path is +0.12 eV/Å² in r²SCAN+rVV10 and +0.14 eV/Å² in PBEsol, so it may be a shallow dip beside a slightly higher saddle."]}, "run_times": ["r²SCAN+rVV10 relaxation of a bulk metal in the DFT code (1 atoms): 7 s on 8 vCPUs (AMD EPYC).", "r²SCAN+rVV10 relaxation of a clean slab (64 atoms): 74 s on 16 vCPUs (AMD EPYC).", "search for sites and paths on the learned potential PET-MAD-S v1.6.0 (65 atoms): 223 s on 8 vCPUs (AMD EPYC).", "r²SCAN+rVV10 single points that steer the search in the DFT code, 3 runs (65 atoms): 22 to 139 s each on 16 vCPUs (AMD EPYC, AMD EPYC 9755, Intel Xeon).", "search for sites and paths on the learned potential PET-MAD-S v1.6.0, corrected to the DFT points so far, 3 runs (65 atoms): 74 to 289 s each on 8 vCPUs (AMD EPYC, Intel Xeon).", "r²SCAN+rVV10 points that settle a minimum, and its search for lower states, in the DFT code, 2 runs (65 atoms): 207 to 220 s each on 16 vCPUs (Intel Xeon).", "r²SCAN+rVV10 points that settle a saddle, and its search for lower states, in the DFT code (65 atoms): 710 s on 16 vCPUs (Intel Xeon).", "r²SCAN+rVV10 single point of a clean slab, with the search for lower states, in the DFT code (64 atoms): 85 s on 16 vCPUs (AMD EPYC).", "r²SCAN+rVV10 states of a free atom in the DFT code (1 atoms): 199 s on 8 vCPUs (Intel Xeon).", "r²SCAN+rVV10 single points for the adatom's vibrations in the DFT code, 2 runs (65 atoms): 79 to 170 s each on 16 vCPUs (AMD EPYC, Intel Xeon).", "PBEsol relaxation of a bulk metal in the DFT code (1 atoms): 5 s on 8 vCPUs (AMD EPYC).", "PBEsol relaxation of a clean slab, 2 runs (64 atoms): 7 to 40 s each on 16 vCPUs (AMD EPYC).", "PBEsol single point of a clean slab, with the search for lower states, in the DFT code (64 atoms): 60 s on 16 vCPUs (AMD EPYC).", "PBEsol states of a free atom in the DFT code (1 atoms): 44 s on 8 vCPUs (Intel Xeon).", "PBEsol points that settle a saddle, and its search for lower states, in the DFT code (65 atoms): 138 s on 16 vCPUs (Intel Xeon).", "PBEsol points that settle a minimum, and its search for lower states, in the DFT code, 2 runs (65 atoms): 60 to 167 s each on 16 vCPUs (AMD EPYC, Intel Xeon).", "RPBE relaxation of a bulk metal in the DFT code (1 atoms): 6 s on 8 vCPUs (AMD EPYC).", "RPBE relaxation of a clean slab, 2 runs (64 atoms): 7 to 44 s each on 16 vCPUs (AMD EPYC).", "RPBE single point of a clean slab, with the search for lower states, in the DFT code (64 atoms): 57 s on 16 vCPUs (AMD EPYC).", "RPBE states of a free atom in the DFT code (1 atoms): 73 s on 8 vCPUs (AMD EPYC 9755).", "RPBE points that settle a saddle, and its search for lower states, in the DFT code (65 atoms): 148 s on 16 vCPUs (Intel Xeon).", "RPBE points that settle a minimum, and its search for lower states, in the DFT code, 2 runs (65 atoms): 67 to 95 s each on 16 vCPUs (AMD EPYC)."]}